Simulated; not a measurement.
{"formula": "SrIrSbO6", "space_group": "P-31c", "property": "band gap and magnetic moments under pressure", "method": {"name": "r²SCAN, from cells of slightly less and more volume with the shape and atoms relaxed, at 0 K", "program": "dft", "known_error": "In our tests of r²SCAN on nine mostly stiff crystals without moments, the gap's dE/d ln V was on average 1.0 eV from the measured one and its dE/dP 7 meV per GPa, though a soft crystal's error per GPa can be many times that, and those tests say nothing of a magnet's slopes."}, "notes": ["The remaining notes are on the crystal's structure and ground state.", "With spin–orbit coupling a gap in r²SCAN is usually too narrow, so it needn't be nearer the real one than the gap without.", "The magnetic orders were compared without spin–orbit coupling, which is strong on Ir, and can change which is lowest.", "r²SCAN can choose the wrong magnetic order, or give one to a crystal that really has none."], "caution": "Some of these results are doubtful; see the notes after them.", "structure": {"cell": {"a": 5.274, "c": 10.719}, "sites": [["Sr", "2b", 0, 0, 0], ["Ir", "2c", "1/3", "2/3", 0.25], ["Sb", "2d", "2/3", "1/3", 0.25], ["O", "12i", 0.0047, 0.3797, 0.148]], "relaxed_in": "r²SCAN", "starting_structure": "a calculated one from the Alexandria database"}, "values": {"gap_slope_with_pressure_meV_per_GPa": -1.8, "gap_slope_with_log_volume_eV": 0.16, "least_direct_gap_slope_with_log_volume_eV": 0.07, "log_moment_slope_with_log_volume": 0.09, "hydrostatic_bulk_modulus_GPa": 90.6}, "ground_state": {"method": "r²SCAN", "program": "dft", "energy_above_hull_meV_per_atom": 34, "band_gap_eV": 0.26, "band_gap_with_spin_orbit_eV": 0.0, "magnetic_order": "antiferromagnetic", "kind_of_order_is_decided_in_this_method": false}, "notes_on_the_results": {"notes": ["With 1% less and more volume (steps of 0.01 in ln V), and the shape and atoms relaxed, in the same magnetic order, the pressure changes by +0.93 and −0.89 GPa, which is a bulk modulus of 90.6 GPa. Each 1% of volume changes a by 0.14% and c by 0.71%.", "The r²SCAN gap changes by −1 meV when squeezed and by +2 meV when stretched, so dE/d ln V is 0.16 eV and dE/dP is −1.8 meV per GPa.", "The least direct gap changes by 0 meV when squeezed and by +1 meV when stretched, so its dE/d ln V is 0.07 eV and its dE/dP is −0.7 meV per GPa.", "The integral of the spin density's size, which is 0.23 μB per atom, changes by −0.09% when squeezed and by +0.09% when stretched, so d ln m/d ln V is 0.09.", "A slope of under 1 eV in the volume is within the method's error, so even its sign is unsure.", "Spin–orbit coupling closes the gap in r²SCAN, so these values, which leave it out, may be far off.", "The remaining notes are on the crystal's structure and ground state.", "The magnetic order is undecided, since the lowest states are too close to rank with confidence.", "Without a U, the gap in r²SCAN of a compound with moments on an open d shell can be several times too narrow.", "By the formula's charges, its Ir has four 5d electrons, and in an octahedron spin–orbit coupling usually leaves such an ion with no moment (J = 0). So the real crystal may well have no moments on Ir, and no order of them. In our tests K₂OsBr₆ and Ba₂YIrO₆ kept their moments even with the coupling, though both are really non-magnetic (Warzanowski et al., doi:10.1103/PhysRevB.108.125120, 2023; and Hammerath et al., arXiv:1707.06027, 2017)."]}, "run_times": {"this_property": ["r²SCAN relaxation in a fixed cell, 5 runs (18 atoms, 196 k-points, spin-polarised): from 17 s (1 step) to 31 s (4 steps) on 16 vCPUs (AMD EPYC), summing to 1.9 min.", "r²SCAN single point with band energies, 3 runs (18 atoms, 196 k-points, bands at 73 k-points, spin-polarised): 28 to 33 s each on 16 vCPUs (AMD EPYC), summing to 92 s.", "Together these used 56 vCPU-minutes."]}}